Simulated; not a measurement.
{"series": "Se replaced by S (1/2 for each (1×1) cell), on bare (0001) faces of the class: layered", "what_changes": "the material, and with it the slab's cell and thickness", "about": "These values are gathered from the members' own records, and the series may have further members that aren't given here. A pair of members is compared in the methods that have both. The methods disagree on it if two put it in opposite orders, each by more than any stated margin, and it's otherwise too close to tell if one is within that margin. Signs are counted likewise. A percentage is null where the mean size is within the margin. Agreement between methods doesn't show that they're right.", "quantities": [{"quantity": "the mean energy of Se(surface) + H₂S(g) → S(surface) + H₂Se(g), in eV", "methods_and_checks": ["r²SCAN+rVV10, on the lowest structures that a search on learned potentials and DFT's relaxations found. A mean or a change counts from the starting surface. RPBE, rev-vdW-DF2 and HSE06 are single points on the r²SCAN+rVV10 structures and lattice, and of those only rev-vdW-DF2 has dispersion. The cell keeps the untreated lattice, so a modified layer can be strained. Energies have no zero-point, thermal or spin–orbit terms, and none is a barrier. These values haven't been checked against measurements."], "members": [{"member": "a monolayer of MoSe₂, at 5.3 per nm²", "note": "The added atoms lie on the surface, and break none of its back bonds.", "r²SCAN+rVV10": 0.17, "RPBE": 0.11, "rev-vdW-DF2": 0.13, "HSE06": 0.2}, {"member": "a monolayer of WSe₂, at 5.3 per nm²", "note": "The added atoms lie on the surface, and break none of its back bonds.", "r²SCAN+rVV10": 0.07, "RPBE": 0.01, "rev-vdW-DF2": 0.04, "HSE06": 0.09}], "agreement": {"margin": 0.03, "all methods": {"on_each_member's_sign": {"agree": 1, "disagree": 0, "too_close_to_tell": 1}, "on_each_pair's_order": {"agree": 1, "disagree": 0}}, "RPBE against r²SCAN+rVV10": {"on_each_member's_sign": {"agree": 1, "disagree": 0, "too_close_to_tell": 1}, "on_each_pair's_order": {"agree": 1, "disagree": 0}, "mean_difference": -0.06, "mean_absolute_difference_as_percent_of_the_mean_size": 50.0, "mean_absolute_difference_in_changes_between_members_as_percent_of_their_mean_size": 0.0}, "rev-vdW-DF2 against r²SCAN+rVV10": {"on_each_member's_sign": {"agree": 2, "disagree": 0}, "on_each_pair's_order": {"agree": 1, "disagree": 0}, "mean_difference": -0.035, "mean_absolute_difference_as_percent_of_the_mean_size": 29.2, "mean_absolute_difference_in_changes_between_members_as_percent_of_their_mean_size": 10.0}, "HSE06 against r²SCAN+rVV10": {"on_each_member's_sign": {"agree": 2, "disagree": 0}, "on_each_pair's_order": {"agree": 1, "disagree": 0}, "mean_difference": 0.025, "mean_absolute_difference_as_percent_of_the_mean_size": 20.8, "mean_absolute_difference_in_changes_between_members_as_percent_of_their_mean_size": 10.0}}}, {"quantity": "the rise of the vacuum level over the slab's inside, in eV", "methods_and_checks": ["r²SCAN+rVV10, on the lowest structures that a search on learned potentials and DFT's relaxations found. A mean or a change counts from the starting surface. RPBE, rev-vdW-DF2 and HSE06 are single points on the r²SCAN+rVV10 structures and lattice, and of those only rev-vdW-DF2 has dispersion. The cell keeps the untreated lattice, so a modified layer can be strained. Energies have no zero-point, thermal or spin–orbit terms, and none is a barrier. These values haven't been checked against measurements."], "members": [{"member": "a monolayer of MoSe₂, at 5.3 per nm²", "r²SCAN+rVV10": 0.33, "RPBE": 0.34, "rev-vdW-DF2": 0.33, "HSE06": 0.35}, {"member": "a monolayer of WSe₂, at 5.3 per nm²", "r²SCAN+rVV10": 0.32, "RPBE": 0.33, "rev-vdW-DF2": 0.32, "HSE06": 0.33}], "agreement": {"margin": 0.03, "all methods": {"on_each_member's_sign": {"agree": 2, "disagree": 0}, "on_each_pair's_order": {"agree": 0, "disagree": 0, "too_close_to_tell": 1}}, "RPBE against r²SCAN+rVV10": {"on_each_member's_sign": {"agree": 2, "disagree": 0}, "on_each_pair's_order": {"agree": 0, "disagree": 0, "too_close_to_tell": 1}, "mean_difference": 0.01, "mean_absolute_difference_as_percent_of_the_mean_size": 3.1, "mean_absolute_difference_in_changes_between_members_as_percent_of_their_mean_size": null}, "rev-vdW-DF2 against r²SCAN+rVV10": {"on_each_member's_sign": {"agree": 2, "disagree": 0}, "on_each_pair's_order": {"agree": 0, "disagree": 0, "too_close_to_tell": 1}, "mean_difference": 0.0, "mean_absolute_difference_as_percent_of_the_mean_size": 0.0, "mean_absolute_difference_in_changes_between_members_as_percent_of_their_mean_size": null}, "HSE06 against r²SCAN+rVV10": {"on_each_member's_sign": {"agree": 2, "disagree": 0}, "on_each_pair's_order": {"agree": 0, "disagree": 0, "too_close_to_tell": 1}, "mean_difference": 0.015, "mean_absolute_difference_as_percent_of_the_mean_size": 4.6, "mean_absolute_difference_in_changes_between_members_as_percent_of_their_mean_size": null}}}]}